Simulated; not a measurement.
{"formula": "C5H4N4S", "space_group": "Ibam", "property": "electric field gradients and quadrupole couplings", "method": {"name": "r²SCAN+rVV10", "program": "dft", "known_error": "In our tests on 74 crystals, 83 quadrupole couplings of various elements lay typically 10% from the measured ones, and within 25% four times in five, though small ones can be far off."}, "notes": ["The gradients are for atoms at rest. Vzz is the tensor's principal value of largest size. A coupling is the size of eQVzz/h, for the isotope's tabulated quadrupole moment Q (Stone, IAEA, INDC(NDS)-0833, 2021). A site's number counts its element's sites in the structure's order.", "Our tests had no ²H, and no ¹⁴N in a molecule. Where water or a CH₃, NH₃ or NH₄ group turns, a measured coupling is an average, and can be far smaller.", "The remaining notes are on the crystal's structure and ground state.", "In a crystal of molecules, the gap in r²SCAN+rVV10 was typically 35 to 45% narrower than by G₀W₀ in our tests."], "caution": "Some of these results are doubtful; see the notes after them.", "structure": {"cell": {"a": 13.176, "b": 14.469, "c": 6.338}, "sites": [["C", "8j", 0.1247, 0.1826, 0], ["C", "8j", 0.154, 0.0317, 0], ["C", "8j", 0.1996, 0.634, 0], ["C", "8j", 0.2005, 0.4532, 0], ["C", "8j", 0.2403, 0.5434, 0], ["H", "8j", 0.0664, 0.9088, 0], ["H", "8j", 0.0755, 0.2425, 0], ["H", "8j", 0.1219, 0.4316, 0], ["H", "8j", 0.2487, 0.2692, 0], ["N", "8j", 0.0835, 0.1002, 0], ["N", "8j", 0.1363, 0.9402, 0], ["N", "8j", 0.2252, 0.2004, 0], ["N", "8j", 0.2249, 0.8918, 0], ["S", "8j", 0.078, 0.6632, 0]], "relaxed_in": "r²SCAN+rVV10", "starting_structure": "a measured one from the Crystallography Open Database"}, "values": {"sites": {"C1": {"Vzz_1e21_V_per_m2": -3.24, "asymmetry": 0.89}, "C2": {"Vzz_1e21_V_per_m2": -1.96, "asymmetry": 0.55}, "C3": {"Vzz_1e21_V_per_m2": -2.94, "asymmetry": 0.9}, "C4": {"Vzz_1e21_V_per_m2": 2.15, "asymmetry": 0.98}, "C5": {"Vzz_1e21_V_per_m2": 1.0, "asymmetry": 0.29}, "H1": {"Vzz_1e21_V_per_m2": 2.85, "asymmetry": 0.17, "isotope": "2H", "quadrupole_coupling_size_MHz": 0.197, "highest_NQR_line_MHz": 0.156}, "H2": {"Vzz_1e21_V_per_m2": 2.77, "asymmetry": 0.1, "isotope": "2H", "quadrupole_coupling_size_MHz": 0.192, "highest_NQR_line_MHz": 0.148}, "H3": {"Vzz_1e21_V_per_m2": 2.8, "asymmetry": 0.08, "isotope": "2H", "quadrupole_coupling_size_MHz": 0.194, "highest_NQR_line_MHz": 0.149}, "H4": {"Vzz_1e21_V_per_m2": 2.32, "asymmetry": 0.21, "isotope": "2H", "quadrupole_coupling_size_MHz": 0.16, "highest_NQR_line_MHz": 0.128}, "N1": {"Vzz_1e21_V_per_m2": -6.94, "asymmetry": 0.36, "Vzz_axis": "at 55° to its shortest bond (to C)", "isotope": "14N", "quadrupole_coupling_size_MHz": 3.43, "highest_NQR_line_MHz": 2.88}, "N2": {"Vzz_1e21_V_per_m2": -6.6, "asymmetry": 0.86, "Vzz_axis": "along c", "isotope": "14N", "quadrupole_coupling_size_MHz": 3.26, "highest_NQR_line_MHz": 3.15}, "N3": {"Vzz_1e21_V_per_m2": 3.61, "asymmetry": 1.0, "isotope": "14N", "quadrupole_coupling_size_MHz": 1.78, "highest_NQR_line_MHz": 1.78}, "N4": {"Vzz_1e21_V_per_m2": -8.57, "asymmetry": 0.85, "Vzz_axis": "at 36° to its shortest bond (to C)", "isotope": "14N", "quadrupole_coupling_size_MHz": 4.24, "highest_NQR_line_MHz": 4.08}, "S": {"Vzz_1e21_V_per_m2": -19.7, "asymmetry": 0.78, "isotope": "33S", "quadrupole_coupling_size_MHz": 33.0, "highest_NQR_line_MHz": 18.1}}}, "ground_state": {"method": "r²SCAN+rVV10", "program": "dft", "energy_above_hull_meV_per_atom": 192, "magnetic_order": "none"}, "notes_on_the_results": {"notes": ["By Löwdin's projections, N1's p orbital along the axis of Vzz holds 1.56 electrons, and the two across it 1.19 each on average; N2's p orbital along the axis of Vzz holds 1.52 electrons, and the two across it 1.19 each on average; N4's p orbital along the axis of Vzz holds 1.51 electrons, and the two across it 1.13 each on average. These counts move charge from anions to cations, so they compare only between sites with like neighbours, and to about 0.03 electron. In our tests such counts followed large changes of a gradient, but not always those of about 10%.", "Where the asymmetry is near 1, Vzz's sign and axis say little."]}, "run_times": {"this_property": ["r²SCAN+rVV10 single point with electric field gradients (56 atoms, 81 k-points): 14 s on 16 vCPUs (AMD EPYC).", "r²SCAN+rVV10 single point (56 atoms, 81 k-points): 24 s on 16 vCPUs (AMD EPYC).", "Together these used 10 vCPU-minutes."]}}